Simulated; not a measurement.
{"formula": "ZrNiIr2", "space_group": "P4/mmm", "property": "electric field gradients and quadrupole couplings", "method": {"name": "r²SCAN", "program": "our DFT code", "known_error": "These runs use's own PAW data, which differ from the ground state's."}, "notes": ["The gradients are for atoms at rest. Vzz is the tensor's principal value of largest size. A coupling is the size of eQVzz/h, for the isotope's tabulated quadrupole moment Q (Stone, IAEA, INDC(NDS)-0833, 2021).", "Spin–orbit coupling is left out, which can move the gradients at and beside Ir. In our tests it moved some heavy elements' by next to nothing, and Bi's in Bi₂Se₃ by over half."], "caution": "Some of these results are doubtful; see the notes after them.", "structure": {"cell": {"a": 3.929, "c": 3.812}, "sites": [["Zr", "1a", 0, 0, 0], ["Ni", "1c", 0.5, 0.5, 0], ["Ir", "2e", 0, 0.5, 0.5]], "relaxed_in": "r²SCAN", "starting_structure": "a calculated one from the Alexandria database"}, "values": {"sites": {"Zr": {"Vzz_1e21_V_per_m2": -2.88, "asymmetry": 0.0, "isotope": "91Zr", "quadrupole_coupling_size_MHz": 12.3, "highest_NQR_line_MHz": 3.68}, "Ni": {"Vzz_1e21_V_per_m2": 1.54, "asymmetry": 0.0, "isotope": "61Ni", "quadrupole_coupling_size_MHz": 6.05, "highest_NQR_line_MHz": 3.02}, "Ir": {"Vzz_1e21_V_per_m2": 13.0, "asymmetry": 0.3, "Vzz_axis": "along c", "isotope": "191Ir", "quadrupole_coupling_size_MHz": 257, "highest_NQR_line_MHz": 131}}}, "ground_state": {"method": "r²SCAN", "program": "our DFT code", "energy_above_hull_meV_per_atom": 19, "magnetic_order": "none"}, "notes_on_the_results": {"notes": ["By Löwdin's projections in our DFT code, Ir's d orbitals hold 8.00 electrons, and dxy + dx²−y² − (dxz + dyz)/2 − dz² is −0.09, with z along the axis of Vzz. These counts move charge from anions to cations, so they compare only between sites with like neighbours, and to about 0.03 electron. A positive imbalance makes Vzz more positive, but uneven p orbitals, which aren't counted, often outweigh it.", "The gradient at Ir is less sure than the known error says.", "The gradient at Ni is less sure than the known error says. In our repeats of gradients over 0.3 × 10²¹ V/m² that passed our other checks, our DFT code's and VASP's sizes differed by over a quarter at 17 of 48 sites of Ni, against 4% of the sites of most other elements.", "At Zr and Ni, a coarser mesh of k-points may change the gradient by up to a quarter, or by 0.04 × 10²¹ V/m² where it is small."]}, "run_times": {"this_property": ["Our DFT code, r²SCAN single point with electric field gradients (4 atoms, 16,464 k-points): 49 s on 4 vCPUs (Intel Xeon).", "Our DFT code, r²SCAN single point with electric field gradients on a coarser k-mesh as a check (4 atoms, 6,656 k-points): 65 s on 4 vCPUs (Intel Xeon).", "Our DFT code, r²SCAN single point (4 atoms, 3,528 k-points): 23 s on 4 vCPUs (AMD EPYC).", "Together these used 9.1 vCPU-minutes."]}}